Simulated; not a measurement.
{"formula": "Sc2MnFe3", "space_group": "P6_3/mmc", "property": "altermagnetism and spin splitting", "method": {"name": "r²SCAN", "program": "dft", "known_error": "Its classing of a given order agreed with a second analysis for all 137 antiferromagnets in our tests, and r²SCAN overstated the largest splitting by 40% in the one metal that we set against photoemission (Yang et al., arXiv:2405.12575)."}, "notes": ["The remaining notes are on the crystal's structure and ground state.", "r²SCAN puts the magnetic metals Cr, Fe and Co too low in energy beside many of their compounds, so one that has been made can seem unstable, most of all where that element is among its competing phases.", "r²SCAN can give a metal moments that are too large, or that the real one lacks, and can choose the wrong order."], "caution": "The crystal's structure or ground state is in some doubt; see the notes after the results.", "structure": {"cell": {"a": 5.029, "c": 8.191}, "sites": [["Sc", "4f", "1/3", "2/3", 0.0655], ["Mn", "2a", 0, 0, 0], ["Fe", "6h", 0.8283, 0.6566, 0.25]], "relaxed_in": "r²SCAN", "starting_structure": "a calculated one from the Alexandria database"}, "values": {"is_altermagnet": true, "largest_spin_moment_within_a_sphere_μB": 3.16, "wave_type": "g", "mean_splitting_in_the_top_1_eV_of_filled_states_eV": 0.012, "mean_splitting_in_the_bottom_1_eV_of_empty_states_eV": 0.021, "largest_splitting_in_those_filled_states_eV": 0.159, "largest_spin_polarisation_of_a_current_percent": 0, "is_clearly_below_other_sorts_of_order": null, "best_other_order_less_best_altermagnet_meV_per_magnetic_atom": 7.8}, "ground_state": {"method": "r²SCAN", "program": "dft", "energy_above_hull_meV_per_atom": 73, "magnetic_order": "antiferromagnetic"}, "notes_on_the_results": {"notes": ["In the calculated order, spins are parallel out to 2.44 Å, and opposed in half of the Fe–Mn pairs at 2.54 Å and in none of the Fe–Fe pairs at 2.59 Å. The real crystal's pattern can be another.", "It is an altermagnet, of g-wave type. No translation or inversion takes one spin's atoms to the other's, but a sixfold screw rotation does. So the two spins' bands are split, with a sign that changes across four surfaces through Γ. Of the orders that were searched, the best that isn't an altermagnet lies 7.8 meV per Mn or Fe atom higher. An order that alternates from cell to cell is no altermagnet. For each of the 3 distinct ways to double the cell, the one that is most like this order was also run, with no atom moved from this order's own relaxed structure. The lowest of those, which alternates across the (001) planes, lies 88 meV per Mn or Fe atom higher. The energy that is given for the best other order counts the lowest of the doubled cells too.", "The splittings leave out spin–orbit coupling, and are between each band and the same band of the other spin at its k-point. A mean splitting is over a mesh of 1,009 k-points that is skewed to keep off the planes where symmetry allows no splitting. The largest splitting found in the top 1 eV of the filled states is 0.16 eV, between −0.09 and +0.07 eV from the Fermi level, at a point near k = (0.19, 0, 0.31). Bands are paired in order of energy, which understates a splitting where they cross. By its symmetry, a current is unpolarised in every direction. Here k is in the reciprocal axes of the conventional cell.", "The remaining notes are on the crystal's structure and ground state.", "In its magnetic order, a distortion shifts atoms by up to 0.03 Å, which is averaged out in the structure that is given."]}, "run_times": {"this_property": ["r²SCAN single point with band energies (12 atoms, 600 k-points, bands at 504 k-points, spin-polarised): 49 s on 16 vCPUs (AMD EPYC).", "r²SCAN single point, 4 runs (spin-polarised): from 13 s (12 atoms, 8×8×8 k-mesh) to 2.7 min (24 atoms, 256 k-points) on 16 vCPUs, summing to 6.0 min.", "Together these used 1.8 vCPU-hours."]}}